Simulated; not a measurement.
{"formula": "BaCu4S3", "space_group": "Cmcm", "property": "point defect", "of": {"defect": "F on S's site", "site": ["S", "4c", 0, 0.9422, 0.25]}, "method": {"name": "r²SCAN supercell at one k-point, searched from several starting structures in PBEsol, corrected for its size, and set against HSE06's band edges", "program": "VASP 6.6.1, with our DFT code for the band edges and the permittivity, and pydefect 0.10.1 for the correction", "known_error": "Twenty donors' levels were 0.15 eV from measured ones on average, but the seven deeper than 0.1 eV were 0.4 off and the worst 1.4; formation energies were 0.5 eV off for Schottky and Frenkel pairs, nearly all in halides, and a like calculation of neutral oxygen vacancies was 0.8 eV off."}, "notes": ["Only the nearest neighbours are listed, so longer bonds may be left out.", "The remaining notes are on the crystal's structure and ground state.", "r²SCAN puts Cu's and Ag's filled d levels too high, so such a compound's gap is typically 0.6 to 1.1 eV too narrow, and can close."], "caution": "Some of these results are doubtful; see the notes after them.", "values": {"stable_charges": null, "transition_levels": null, "formation_energy_with_fermi_level_at_valence_band_top_eV": null, "formation_energy_with_fermi_level_in_mid_gap_eV": null}, "structure": {"cell": {"a": 3.93, "b": 14.476, "c": 10.099}, "sites": [["Ba", "4c", 0, 0.2544, 0.25], ["Cu", "8f", 0, 0.092, 0.5218], ["Cu", "8f", 0, 0.5026, 0.1267], ["S", "4c", 0, 0.9422, 0.25], ["S", "8f", 0, 0.3504, 0.5513]], "relaxed_in": "r²SCAN", "starting_structure": "a measured one from the Crystallography Open Database"}, "ground_state": {"method": "r²SCAN", "program": "our DFT code", "energy_above_hull_meV_per_atom": 9, "magnetic_order": "none"}, "notes_on_the_results": {"notes": ["Charges from +1 to −3 were calculated, in a supercell of 80 atoms whose images lie 10.1 Å apart. There, at one mean-value k-point, away from Γ, VASP relaxed 22 defect structures with PBEsol, and then, with r²SCAN, the best at each charge that the defect held. A relaxation stops, often at its first step in the second functional, once it is predicted to gain under 4 meV more in the first or 8 meV in the second, and that gain is counted. One that runs out of steps may have up to 50 meV left. The size correction (after Kumagai and Oba) uses a static permittivity of 14 to 29 by axis, from our DFT code's perturbation theory with r²SCAN. That functional gives this crystal a direct gap of only 0.46 eV, so the permittivity is a rough one, from a coarse k-mesh that avoids the points of high symmetry. Of two sites it is on the one that is lowest at a charge of +1, by 0.11 eV in PBEsol. Its other charges were started only there, and on another site its levels may differ.", "The band edges are HSE06's, by our DFT code, 0.9 eV apart. Aligned by the mean electrostatic potential, HSE06's valence-band top lies 0.63 eV below r²SCAN's, and its conduction-band bottom 0.08 eV above r²SCAN's, whose gap is 0.18 eV with the supercell's settings. Unless it is said below, a deep level stays put while those edges move, so its depth changes by that edge's shift.", "The defect's levels aren't settled, since the perfect crystal itself gains by the distortion that the defect sets off.", "What follows is what came out all the same, and none of it is settled. Started from the distortion around one of the defect's states, the perfect supercell falls by 0.11 eV in PBEsol, and each state's energy may hold a gain of that kind. As the Fermi level rises through the gap, the defect's charge goes from +1 to 0, then −1. (+1/0) lies 0.86 eV above the valence-band top and 0.02 eV below the conduction-band bottom. (0/−1) lies 0.88 eV above the valence-band top and 0.01 eV below the conduction-band bottom.", "At a charge of +1, it has 2 Cu at 2.26 to 2.46 Å and 2 Ba at 2.58 Å, where S had 6 Cu at 2.36 to 2.48 Å and 2 Ba at 3.35 Å (of which 4 Cu are now 3.20 to 3.65 Å away), and lies 1.0 Å off the site, and 2 Cu atoms have moved 0.9 Å away from the defect's site. At a charge of 0, with one unpaired electron and 54% of the atoms' spin on six Cu and two S, it has 2 Cu at 2.08 to 2.51 Å and 2 Ba at 2.53 Å, where S had 6 Cu at 2.36 to 2.48 Å and 2 Ba at 3.35 Å (of which 4 Cu are now 3.28 to 3.39 Å away), and lies 1.4 Å off the site, and 5 Cu atoms have moved 0.7 to 0.9 Å off their sites. At a charge of −1, it has 2 Cu at 2.17 Å and 2 Ba at 2.51 Å, where S had 6 Cu at 2.36 to 2.48 Å and 2 Ba at 3.35 Å (of which 4 Cu are now 3.39 to 3.44 Å away), and lies 1.5 Å off the site, and 3 Cu atoms have moved 0.9 Å towards the defect's site.", "Formation energy, not settled: 1.51 eV with the Fermi level in mid-gap (1.07 eV at the valence-band top and 1.93 eV at the conduction-band bottom), under the conditions of growth that favour the defect most, with chemical potentials, counted from the elements at 0 K, of −4.09 eV for F and −0.67 eV for S, in equilibrium with elemental Cu, solid BaCu₃S₃ from Alexandria, solid BaF₂ from the Materials Project and solid Cu₃S₂ (structure by analogy). These energies put the crystal 9 meV per atom above its competing phases of other formulas, which is within the functional's error, so it is taken as level with them, which narrows the chemical potentials' range or fixes them."]}, "run_times": {"this_property": ["Our DFT code, r²SCAN single point (16 atoms, 48 k-points): 18 s on 4 vCPUs (AMD EPYC).", "Our DFT code, HSE06 single point with band energies (16 atoms, 81 k-points, bands at 1 k-point): 3.9 min on 16 vCPUs (AMD EPYC).", "Our DFT code, HSE06 single point (16 atoms, 81 k-points): 3.2 min on 16 vCPUs (AMD EPYC).", "Our DFT code, r²SCAN single point with band energies (16 atoms, 81 k-points, bands at 4 k-points): 20 s on 4 vCPUs (AMD EPYC).", "Our DFT code, r²SCAN DFPT permittivity and Born charges with their ground state (16 atoms, 48 k-points): 6.2 min on 16 vCPUs (AMD EPYC).", "Our DFT code, r²SCAN DFPT Γ-point phonons with their ground state (16 atoms, 48 k-points): 50 min on 16 vCPUs (AMD EPYC).", "pydefect, finite-size charge corrections, 24 runs: 2 to 4 s each on 4 vCPUs (AMD EPYC), summing to 61 s.", "Its runs, timed or not, include those on the perfect crystal, and any on an element, but not those behind its hull of competing phases."]}}